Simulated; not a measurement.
{"formula": "C15H18Cl2S2", "space_group": "C2/c", "property": "Bader charges", "method": {"name": "r²SCAN+rVV10, with Bader's analysis of the density", "program": "our DFT code", "known_error": "In our tests on over 100 crystals, our DFT code's and VASP's mean charges of an element differed by 0.01 e in the median, and by about 0.3 e at most, in perchlorates, where our DFT code's match a calculation with all the electrons."}, "notes": ["Sites are numbered by element in the order of the structure's list, and are given only where an element's atoms differ by 0.05 e or more.", "A Bader charge is not an oxidation state: in a salt it's usually smaller, and in an alloy it also counts how the atoms share the space.", "Our own script averages the atoms' charges, and gives any maximum of the density on a bond between two like atoms of a non-metal or metalloid to those atoms.", "The remaining notes are on the crystal's structure and ground state.", "In a crystal of molecules, the gap in r²SCAN+rVV10 was typically 35 to 45% narrower than by G₀W₀ in our tests."], "values": {"mean_charges_e": {"C": -0.05, "H": 0.05, "S": 0.23, "Cl": -0.33}, "charges_of_unlike_sites_e": {"C1": 0.03, "C2": 0.08, "C3": 0.0, "C4": 0.02, "C5": 0.0, "C6": -0.23, "C7": -0.23, "C8": 0.0, "H1": 0.03, "H2": 0.09, "H3": 0.04, "H4": 0.08, "H5": 0.04, "H6": 0.03, "H7": 0.05, "H8": 0.03, "H9": 0.04}, "mean_basin_volumes_Å3": {"C": 9.5, "H": 6.4, "S": 25.9, "Cl": 29.1}}, "structure": {"cell": {"a": 20.371, "b": 4.982, "c": 15.929, "beta": 114.73}, "sites": [["C", "4e", 0, 0.1802, 0.25], ["C", "8f", 0.0593, 0.4076, 0.6507], ["C", "8f", 0.0689, 0.3387, 0.296], ["C", "8f", 0.0954, 0.4707, 0.7503], ["C", "8f", 0.1072, 0.1235, 0.4569], ["C", "8f", 0.1153, 0.3042, 0.3872], ["C", "8f", 0.1614, 0.3623, 0.807], ["C", "8f", 0.2047, 0.1571, 0.784], ["H", "8f", 0.005, 0.0471, 0.1983], ["H", "8f", 0.0007, 0.417, 0.6225], ["H", "8f", 0.0552, 0.1547, 0.4603], ["H", "8f", 0.0763, 0.2169, 0.633], ["H", "8f", 0.1105, 0.0874, 0.9401], ["H", "8f", 0.1496, 0.1593, 0.5258], ["H", "8f", 0.1813, 0.0434, 0.2789], ["H", "8f", 0.2065, 0.2012, 0.7178], ["H", "8f", 0.2397, 0.3498, 0.1636], ["S", "8f", 0.1909, 0.4972, 0.9159], ["Cl", "8f", 0.0834, 0.3406, 0.0833]], "relaxed_in": "r²SCAN+rVV10", "starting_structure": "a measured one from the Crystallography Open Database"}, "ground_state": {"method": "r²SCAN+rVV10", "program": "our DFT code", "energy_above_hull_meV_per_atom": 107, "magnetic_order": "none"}, "run_times": {"this_property": ["Our DFT code, r²SCAN+rVV10 single point with Bader charges (74 atoms, 54 k-points): 48 s on 16 vCPUs (Intel Xeon)."]}}